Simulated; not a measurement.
{"formula": "Cs2CaSnCl6", "space_group": "Fm-3m", "property": "refractive index and optical absorption", "method": {"name": "r²SCAN+rVV10 by independent particles, moved to HSE06's gap, without excitons, local fields, phonons or spin–orbit coupling", "program": "dft", "known_error": "In our tests on 54 crystals with direct gaps over 1.2 eV, it missed the refractive index measured below the gap by 3% on average, while Abbe numbers were about a quarter too high, and absorption near the edge was often only half the measured."}, "notes": ["The onsets rest on HSE06's gap, which is too narrow in such halides, and leave out excitons, which lower a real edge and so take back part of that error. In our tests on five, that gap lay from 1.5 eV under the measured edge of absorption to 0.3 above it.", "The remaining notes are on the crystal's structure and ground state.", "The gap of a halide in r²SCAN+rVV10 is typically 25 to 35% too narrow, by our tests.", "With spin–orbit coupling a gap in r²SCAN+rVV10 is usually too narrow, so it needn't be nearer the real one than the gap without."], "caution": "Some of these results are doubtful; see the notes after them.", "structure": {"cell": {"a": 10.92}, "sites": [["Cs", "8c", 0.25, 0.25, 0.25], ["Ca", "4a", 0, 0, 0], ["Sn", "4b", 0.5, 0.5, 0.5], ["Cl", "24e", 0.2455, 0, 0]], "relaxed_in": "r²SCAN+rVV10", "starting_structure": "a calculated one from the Materials Project"}, "values": {"refractive_index_at_long_wavelengths": 1.79, "electronic_permittivity": 3.2, "refractive_index_at_589_nm": 1.83, "abbe_number": 24, "onset_of_direct_absorption_at_1_per_μm_eV": 4.46, "onset_above_band_gap_eV": 0.0, "onset_of_direct_absorption_at_10_per_μm_eV": 4.68, "direct_absorption_at_589_nm_per_μm": 0, "efficiency_of_an_ideal_solar_cell_0.5_μm_thick_by_direct_absorption_percent": 0.0}, "ground_state": {"method": "r²SCAN+rVV10", "program": "dft", "energy_above_hull_meV_per_atom": 30, "magnetic_order": "none"}, "notes_on_the_results": {"notes": ["Every transition is moved up by 0.57 eV, which makes the least direct gap 4.46 eV, as in HSE06. That is also its band gap.", "The transition across r²SCAN+rVV10's least direct gap, at L, is allowed: its Kane energy 2|p|²/m is 1.57 eV, as a mean over polarisations.", "Up to 11 eV, the mean ε₂, smoothed by 0.1 eV, has 5 peaks, of which the lowest in energy and the most prominent are 4.4 at 5.1 eV, 3.4 at 6.6 eV, 4.9 at 7.7 eV and 3.2 at 10.0 eV.", "Spin–orbit coupling, which is left out, narrows the least direct gap by 0.10 eV, and may move the onsets by as much."]}, "run_times": {"this_property": ["HSE06 single point with band energies (10 atoms, 16 k-points, bands at 2 k-points): 8 s on 16 vCPUs (AMD EPYC).", "r²SCAN+rVV10 single point with independent-particle optics (10 atoms, 4×4×4 k-mesh, 104 bands, k·p interpolation between the k-points): 36 s on 4 vCPUs (Intel Xeon).", "r²SCAN+rVV10 single point with independent-particle optics (10 atoms, 4×4×4 k-mesh, 1 k-point for the optics, 32 empty bands): 24 s on 4 vCPUs (Intel Xeon).", "Together these used 6.1 vCPU-minutes."]}}